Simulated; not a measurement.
{"formula": "Ba2ScPaS6", "space_group": "P2_1/c", "property": "relaxed structure and formation energy", "method": {"name": "r²SCAN+rVV10", "program": "dft", "known_error": "On compounds of Pa to Cm in our tests, with or without rVV10, it missed over 50 measured formation enthalpies by 0.07 to 0.08 eV per atom and 147 volumes by 2.2% on average. Its competing phases and elements may have used any of our builds. Put on one zero, their energies agreed within 0.13 meV per atom in nine of ten, but about one magnetic run in fifty ended in another state."}, "notes": ["A learned potential took the relaxation's first steps, and DFT finished it. No distortion of lower symmetry was looked for, except any that an order of spins or orbitals brings, so the crystal may be unstable against one.", "The values with spin–orbit coupling rest on a further run, with no atom moved. All the others leave it out. With Pa to Cm we haven't tested the coupling's effect on the formation energy against measurement, and it can differ much between functionals and between programs.", "The hull is built from a list of measured and predicted phases of these elements, in the same method. Most of those were relaxed by a learned potential and then loosely by DFT, which in a few left the potential's cell as it was.", "In our tests the cohesive energies of 22 transition metals missed by 0.4 eV per atom on average, and a compound carries its elements' errors in proportion.", "In our tests the cohesive energies of Th to Cm missed by up to 1 eV per atom.", "A label such as S1 counts that element's sites, in the structure's order.", "The formation energy is relative to bcc Ba, hcp Sc (ferromagnetic in r²SCAN+rVV10, unlike the real metal; the moments lower that metal by about 40 meV per Sc atom), tetragonal Pa and orthorhombic S₈.", "Our list of phases has no other structure of this formula, so none was compared.", "Few compounds of Pa have been made, so a missing competing phase is likelier than usual.", "Protactinium has no stable isotope, so this crystal is radioactive.", "The gap in r²SCAN+rVV10 is typically 20 to 30% too narrow, by our tests.", "With spin–orbit coupling a gap in r²SCAN+rVV10 is usually too narrow, so it needn't be nearer the real one than the gap without."], "values": {"formation_energy_eV_per_atom": -2.272, "energy_above_hull_meV_per_atom": 0, "cohesive_energy_eV_per_atom": 5.67, "band_gap_eV": 2.09, "gap_is_direct": false, "least_direct_gap_eV": 2.14, "density_g_per_cm3": 4.74, "volume_Å3_per_atom": 26.05, "magnetic_order": "none", "formation_energy_with_spin_orbit_eV_per_atom": -2.279, "band_gap_with_spin_orbit_eV": 1.92, "least_direct_gap_with_spin_orbit_eV": 2.0, "dimensions_of_bonding": 3, "is_polar": false, "nearest_neighbours_Å": {"Sc–S": 2.56, "Pa–S": 2.61, "Ba–S": 3.17}, "neighbours": {"Ba": "10 S (8 at 3.17 to 3.51 and 2 at 4.00 to 4.09 Å) [2 more S at 4.37 to 4.39 Å]", "Sc": "6 S (4 at 2.56 and 2 at 2.57 Å) [ScS₆ octahedron]", "Pa": "6 S (2 at 2.61, 2 at 2.62 and 2 at 2.63 Å) [PaS₆ octahedron]", "S1": "1 Sc at 2.57 Å, 1 Pa at 2.62 Å and 3 Ba (1 at 3.18, 1 at 3.42 and 1 at 3.48 Å)", "S2": "1 Sc at 2.56 Å, 1 Pa at 2.63 Å and 3 Ba (1 at 3.18, 1 at 3.41 and 1 at 3.51 Å)", "S3": "1 Sc at 2.56 Å, 1 Pa at 2.61 Å and 4 Ba (2 at 3.17 to 3.24 and 2 at 4.00 to 4.09 Å)"}, "lowest_mixture_of_other_formulas": [{"formula": "Ba5Pa3S12", "space_group": "P-62m", "share_of_atoms": 0.533, "formation_energy_eV_per_atom": -2.245, "structure_is_by_analogy": true}, {"formula": "BaSc2S4", "space_group": "Pnma", "share_of_atoms": 0.35, "formation_energy_eV_per_atom": -2.345, "structure_is_by_analogy": true}, {"formula": "BaPa2S6", "space_group": "C2/c", "share_of_atoms": 0.09, "formation_energy_eV_per_atom": -1.963, "structure_is_by_analogy": true}, {"formula": "BaS3", "space_group": "P-42_1m", "share_of_atoms": 0.027, "formation_energy_eV_per_atom": -1.321, "structure_is_from": "the Materials Project"}], "energy_above_that_mixture_meV_per_atom": -42}, "structure": {"cell": {"a": 7.108, "b": 7.229, "c": 12.364, "beta": 124.91}, "sites": [["Ba", "4e", 0.2375, 0.0499, 0.7491], ["Sc", "2a", 0, 0, 0], ["Pa", "2d", 0.5, 0, 0.5], ["S", "4e", 0.1688, 0.2113, 0.4633], ["S", "4e", 0.2521, 0.7061, 0.4633], ["S", "4e", 0.3173, 0.0095, 0.2469]], "relaxed_in": "r²SCAN+rVV10", "before_relaxation": {"source": "a calculated one from the Alexandria database", "space_group": "P2_1/c", "cell": {"a": 7.153, "b": 7.307, "c": 12.441, "beta": 124.89}, "sites": [["Ba", "4e", 0.2362, 0.0513, 0.7489], ["Sc", "2a", 0, 0, 0], ["Pa", "2d", 0.5, 0, 0.5], ["S", "4e", 0.1709, 0.2126, 0.4632], ["S", "4e", 0.2509, 0.7083, 0.4633], ["S", "4e", 0.3168, 0.0111, 0.2472]]}}, "notes_on_the_results": {"notes": ["Through its 10 S, Ba shares faces with 2 Ba, 2 Sc and 2 Pa, edges with 4 Ba, 2 Sc and 2 Pa, and corners with 8 Ba. Through its 6 S, Sc shares faces with 4 Ba, edges with 4 Ba, and corners with 6 Pa. Through its 6 S, Pa shares faces with 4 Ba, edges with 4 Ba, and corners with 6 Sc.", "The relaxed crystal is itself among the listed phases, one from Alexandria.", "No moments survive from a start with parallel spins.", "The band gap is indirect, from the zone-boundary point k = (0.5, 0.5, −0.5) to the zone-boundary point k = (0.5, 0, 0). The least direct gap lies at the zone-boundary point k = (0.5, 0.5, −0.5). Here k is in the reciprocal axes of the conventional cell."]}, "run_times": {"relaxation_and_ground_state": ["The learned potential PET-MAD, first guess at the structure, which DFT may not use (20 atoms): 12 s on 4 vCPUs (AMD EPYC).", "r²SCAN+rVV10 single point, 2 runs (20 atoms): 13 s (24 k-points, spin-polarised) and 13 s (72 k-points) on 16 vCPUs.", "r²SCAN+rVV10 single point (20 atoms, 12 k-points): 17 s on 4 vCPUs (Intel Xeon).", "r²SCAN+rVV10 relaxation (20 atoms, 24 k-points, 5 steps): 11 s on 16 vCPUs (Intel Xeon).", "r²SCAN+rVV10 single point with band energies, 2 runs (20 atoms, 24 k-points): 20 s (bands at 20 k-points) and 34 s (bands at 54 k-points) on 16 vCPUs (Intel Xeon).", "r²SCAN+rVV10+SOC single point with band energies, 2 runs (20 atoms, 12 k-points): 17 s (bands at 13 k-points) and 29 s (with a search for the band edges over many further k-points) on 16 vCPUs (Intel Xeon).", "Together these used 38 vCPU-minutes."]}}